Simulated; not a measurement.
{"series": "Hf_W in monolayer WSe₂", "what_changes": "the biaxial strain", "about": "These values are gathered from the members' own records, and the series may have further members that aren't given here. A pair of members is compared in the methods that have both. The methods disagree on it if two put it in opposite orders, each by more than any stated margin, and it's otherwise too close to tell if one is within that margin. Signs are counted likewise. A percentage is null where the mean size is within the margin. Agreement between methods doesn't show that they're right.", "quantities": [{"quantity": "the neutral defect's formation energy, with every element from its own phase, in eV", "methods_and_checks": ["Plane-wave DFT, of single defects or pairs in free-standing monolayers, in cells of 72 to 252 sites at Γ, with no spin–orbit coupling. Each charge's lowest shape and spin was searched for, and charged cells are corrected to a lone defect. HSE06, r²SCAN+rVV10 and rev-vdW-DF2 are relaxed on their own lattices. The screened hybrid, whose exact exchange follows the sheet's screening, is a single point on HSE06's structure. X_Y is X on a site of Y, v a vacancy, ad an adatom and i an interstitial. The levels missed their lab check, by about 15% of the gap against 12 that were measured on substrates, and ordered those no better than chance. HSE06's type of doping was right in 24 of 26 cases. No formation energy was checked against a measurement."], "members": [{"member": "-2%", "HSE06": -0.35, "r²SCAN+rVV10": -0.62, "rev-vdW-DF2": -0.44}, {"member": "0%", "HSE06": -0.79, "r²SCAN+rVV10": -1.02, "rev-vdW-DF2": -0.73}, {"member": "+2%", "note": "At the charge 0, r²SCAN+rVV10 has another shape or spin than HSE06, and rev-vdW-DF2 starts from that.", "HSE06": -1.23, "r²SCAN+rVV10": -1.43, "rev-vdW-DF2": -1.09}, {"member": "+4%", "HSE06": -1.71, "r²SCAN+rVV10": -1.91, "rev-vdW-DF2": -1.57}], "agreement": {"margin": 0.1, "all methods": {"on_each_member's_sign": {"agree": 4, "disagree": 0}, "on_each_pair's_order": {"agree": 6, "disagree": 0}}, "r²SCAN+rVV10 against HSE06": {"on_each_member's_sign": {"agree": 4, "disagree": 0}, "on_each_pair's_order": {"agree": 6, "disagree": 0}, "mean_difference": -0.225, "mean_absolute_difference_as_percent_of_the_mean_size": 22.1, "mean_absolute_difference_in_changes_between_members_as_percent_of_their_mean_size": 5.3}, "rev-vdW-DF2 against HSE06": {"on_each_member's_sign": {"agree": 4, "disagree": 0}, "on_each_pair's_order": {"agree": 6, "disagree": 0}, "mean_difference": 0.0625, "mean_absolute_difference_as_percent_of_the_mean_size": 10.5, "mean_absolute_difference_in_changes_between_members_as_percent_of_their_mean_size": 17.0}}}, {"quantity": "the (+1/0) level, in eV above the middle of each method's own gap", "methods_and_checks": ["Plane-wave DFT, of single defects or pairs in free-standing monolayers, in cells of 72 to 252 sites at Γ, with no spin–orbit coupling. Each charge's lowest shape and spin was searched for, and charged cells are corrected to a lone defect. HSE06, r²SCAN+rVV10 and rev-vdW-DF2 are relaxed on their own lattices. The screened hybrid, whose exact exchange follows the sheet's screening, is a single point on HSE06's structure. X_Y is X on a site of Y, v a vacancy, ad an adatom and i an interstitial. The levels missed their lab check, by about 15% of the gap against 12 that were measured on substrates, and ordered those no better than chance. HSE06's type of doping was right in 24 of 26 cases. No formation energy was checked against a measurement."], "members": [{"member": "-2%", "note": "HSE06's gap is 2.15 eV. At the charge +1, r²SCAN+rVV10 has another shape or spin than HSE06, and rev-vdW-DF2 starts from that.", "HSE06": -1.2, "screened hybrid": -1.17, "r²SCAN+rVV10": -1.1, "rev-vdW-DF2": -0.99}, {"member": "0%", "note": "HSE06's gap is 2.08 eV.", "HSE06": -1.13, "screened hybrid": -1.09, "r²SCAN+rVV10": -1.03, "rev-vdW-DF2": -1.02}, {"member": "+2%", "note": "HSE06's gap is 1.79 eV. The defect overlaps its images, so this value depends on the cell's size. In r²SCAN+rVV10 it moves by -0.15 eV from Γ to the zone's boundary. At the charge 0, r²SCAN+rVV10 has another shape or spin than HSE06, and rev-vdW-DF2 starts from that.", "HSE06": -0.96, "screened hybrid": -0.93, "r²SCAN+rVV10": -0.88, "rev-vdW-DF2": -0.87}, {"member": "+4%", "note": "HSE06's gap is 1.49 eV.", "HSE06": -0.84, "screened hybrid": -0.83, "r²SCAN+rVV10": -0.84, "rev-vdW-DF2": -0.83}], "agreement": {"margin": 0.1, "all methods": {"on_each_member's_sign": {"agree": 4, "disagree": 0}, "on_each_pair's_order": {"agree": 4, "disagree": 0, "too_close_to_tell": 2}}, "screened hybrid against HSE06": {"on_each_member's_sign": {"agree": 4, "disagree": 0}, "on_each_pair's_order": {"agree": 4, "disagree": 0, "too_close_to_tell": 2}, "mean_difference": 0.0275, "mean_absolute_difference_as_percent_of_the_mean_size": 2.7, "mean_absolute_difference_in_changes_between_members_as_percent_of_their_mean_size": 7.2}, "r²SCAN+rVV10 against HSE06": {"on_each_member's_sign": {"agree": 4, "disagree": 0}, "on_each_pair's_order": {"agree": 4, "disagree": 0, "too_close_to_tell": 2}, "mean_difference": 0.07, "mean_absolute_difference_as_percent_of_the_mean_size": 6.8, "mean_absolute_difference_in_changes_between_members_as_percent_of_their_mean_size": 25.6}, "rev-vdW-DF2 against HSE06": {"on_each_member's_sign": {"agree": 4, "disagree": 0}, "on_each_pair's_order": {"agree": 4, "disagree": 0, "too_close_to_tell": 2}, "mean_difference": 0.105, "mean_absolute_difference_as_percent_of_the_mean_size": 10.2, "mean_absolute_difference_in_changes_between_members_as_percent_of_their_mean_size": 49.6}}}, {"quantity": "the (0/-1) level, in eV above the middle of each method's own gap", "methods_and_checks": ["Plane-wave DFT, of single defects or pairs in free-standing monolayers, in cells of 72 to 252 sites at Γ, with no spin–orbit coupling. Each charge's lowest shape and spin was searched for, and charged cells are corrected to a lone defect. HSE06, r²SCAN+rVV10 and rev-vdW-DF2 are relaxed on their own lattices. The screened hybrid, whose exact exchange follows the sheet's screening, is a single point on HSE06's structure. X_Y is X on a site of Y, v a vacancy, ad an adatom and i an interstitial. The levels missed their lab check, by about 15% of the gap against 12 that were measured on substrates, and ordered those no better than chance. HSE06's type of doping was right in 24 of 26 cases. No formation energy was checked against a measurement."], "members": [{"member": "-2%", "note": "HSE06's gap is 2.15 eV.", "HSE06": -0.39, "screened hybrid": -0.37, "r²SCAN+rVV10": -0.32, "rev-vdW-DF2": -0.24}, {"member": "0%", "note": "HSE06's gap is 2.08 eV.", "HSE06": -0.32, "screened hybrid": -0.29, "r²SCAN+rVV10": -0.25, "rev-vdW-DF2": -0.27}, {"member": "+2%", "note": "HSE06's gap is 1.79 eV. At the charge 0, r²SCAN+rVV10 has another shape or spin than HSE06, and rev-vdW-DF2 starts from that.", "HSE06": -0.15, "screened hybrid": -0.13, "r²SCAN+rVV10": -0.11, "rev-vdW-DF2": -0.16}, {"member": "+4%", "note": "HSE06's gap is 1.49 eV.", "HSE06": 0.0, "screened hybrid": -0.01, "r²SCAN+rVV10": -0.01, "rev-vdW-DF2": 0.01}], "agreement": {"margin": 0.1, "all methods": {"on_each_member's_sign": {"agree": 3, "disagree": 0, "too_close_to_tell": 1}, "on_each_pair's_order": {"agree": 3, "disagree": 0, "too_close_to_tell": 3}}, "screened hybrid against HSE06": {"on_each_member's_sign": {"agree": 3, "disagree": 0, "too_close_to_tell": 1}, "on_each_pair's_order": {"agree": 5, "disagree": 0, "too_close_to_tell": 1}, "mean_difference": 0.015, "mean_absolute_difference_as_percent_of_the_mean_size": 9.3, "mean_absolute_difference_in_changes_between_members_as_percent_of_their_mean_size": 9.0}, "r²SCAN+rVV10 against HSE06": {"on_each_member's_sign": {"agree": 3, "disagree": 0, "too_close_to_tell": 1}, "on_each_pair's_order": {"agree": 4, "disagree": 0, "too_close_to_tell": 2}, "mean_difference": 0.0425, "mean_absolute_difference_as_percent_of_the_mean_size": 22.1, "mean_absolute_difference_in_changes_between_members_as_percent_of_their_mean_size": 20.1}, "rev-vdW-DF2 against HSE06": {"on_each_member's_sign": {"agree": 3, "disagree": 0, "too_close_to_tell": 1}, "on_each_pair's_order": {"agree": 4, "disagree": 0, "too_close_to_tell": 2}, "mean_difference": 0.05, "mean_absolute_difference_as_percent_of_the_mean_size": 25.6, "mean_absolute_difference_in_changes_between_members_as_percent_of_their_mean_size": 38.8}}}]}